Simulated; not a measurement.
{"formula": "PbMgTeO6", "space_group": "P-31c", "property": "orbital make-up of the electronic states", "method": {"name": "r²SCAN, with Löwdin's projections of the states", "program": "our DFT code", "known_error": "In our tests on 61 crystals, our DFT code and VASP agreed within 0.05 eV on a centre and 1 point on a share nine times in ten, but another choice of orbitals often changes a share by 10 to 60% of itself, and typically moves a centre by 0.1 eV, or by 0.3 for an early metal's d and 0.7 for a metal's p."}, "notes": ["Our DFT code projects the states on free atoms' orbitals, made orthogonal by Löwdin's method, and our own script averages over energy, so counts and shares are approximate.", "A shell's centre is the mean energy of the middle 80% of its filled states, over all its element's atoms, and its marks are the means around their 10% and 90% points. Its count includes its share of the bonds, so a formally empty shell has one too.", "What a shell has below the lowest energy that is counted, as in the 2s bands of N, O and F, is left out, so its count can be short.", "Energies are from the valence-band top, and states are counted down to −12 eV, or −17 for Pb 6s and Te 5s. A shell may have gaps between its marks, so its centre is a mean and needn't be a level. Weight in a distant band can pull a mark far out, and the centre too.", "The shares of the highest filled and the lowest empty state are means over any states that are degenerate with them. Those within 0.3 eV can differ, since a flatter band nearby can outweigh that state.", "The rest of the states lies in shells that aren't named, such as most elements' outer s, or in no orbital, as between the atoms. Most metals' empty p shells aren't projected on, so their neighbours' counts and shares take in part of that weight.", "These states are calculated without spin–orbit coupling, which would split Pb 6p and Te 5p."], "structure": {"cell": {"a": 5.185, "c": 9.111}, "sites": [["Pb", "2b", 0, 0, 0], ["Mg", "2c", "1/3", "2/3", 0.25], ["Te", "2d", "2/3", "1/3", 0.25], ["O", "12i", 0.0178, 0.3624, 0.6335]], "relaxed_in": "r²SCAN", "starting_structure": "a calculated one from the Alexandria database"}, "values": {"filled_shells": {"Pb 6s": {"electrons_per_atom": 0.9, "centre_eV": -7.17, "lower_mark_eV": -9.4, "upper_mark_eV": -4.0}, "Pb 6p": {"electrons_per_atom": 0.9, "centre_eV": -3.9, "lower_mark_eV": -6.7, "upper_mark_eV": -2.1}, "Te 5s": {"electrons_per_atom": 0.7, "centre_eV": -9.27, "lower_mark_eV": -10.8, "upper_mark_eV": -7.3}, "Te 5p": {"electrons_per_atom": 1.2, "centre_eV": -5.04, "lower_mark_eV": -6.5, "upper_mark_eV": -3.4}, "O 2p": {"electrons_per_atom": 5.0, "centre_eV": -2.22, "lower_mark_eV": -5.7, "upper_mark_eV": -0.4}}, "shares_within_0.3_eV_of_the_valence_band_top_percent": {"O 2p": 98, "the rest": 1}, "shares_within_0.3_eV_of_the_conduction_band_bottom_percent": {"O 2p": 41, "Pb 6s": 28, "Te 5s": 8, "the rest": 23}, "shares_of_the_highest_filled_state_percent": {"O 2p": 99, "the rest": 1}, "shares_of_the_lowest_empty_state_percent": {"O 2p": 36, "Pb 6s": 29, "Te 5s": 8, "the rest": 26}}, "ground_state": {"method": "r²SCAN", "program": "our DFT code", "energy_above_hull_meV_per_atom": 13, "magnetic_order": "none"}, "notes_on_the_results": {"notes": ["The remaining notes are on the crystal's structure and ground state.", "At its size, the gap in r²SCAN is typically 20 to 40% too narrow, by our tests, and can be under half the real one."]}, "run_times": {"this_property": ["Our DFT code, r²SCAN single point with density of states (18 atoms, 196 k-points, 1,014-point k-mesh for the density of states): 28 s on 16 vCPUs (Intel Xeon)."]}}